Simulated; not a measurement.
{"formula": "CuNiF2", "space_group": "R-3m", "property": "magnetic ordering temperature, exchange couplings and magnons", "method": {"name": "r²SCAN linear response, with a classical Monte Carlo", "program": "The DFT code and UppASD 6.0.2"}, "notes": ["These values belong to the calculated collinear order, which may well not be the real one, and another order would have others.", "The spins are turned slightly, with all the electrons free to relax, and the energy is mapped on E = −Σ J e·e over pairs of unit vectors, so a positive J favours parallel spins.", "The response leaves out the U with which the crystal was relaxed.", "The model leaves out anisotropy, which can hold a collinear order against a small gain.", "The Curie–Weiss temperature is much rougher than an ordering temperature, and can have the wrong sign where couplings compete.", "A coupling's neighbours are the number of such pairs that an atom of its first site has, on average.", "The remaining notes are on the crystal's structure and ground state.", "r²SCAN+U+rVV10 can choose the wrong magnetic order, or give one to a crystal that really has none."], "caution": "Some of these results are doubtful; see the notes after them.", "structure": {"cell": {"a": 2.858, "c": 23.478}, "sites": [["Cu", "3a", 0, 0, 0], ["Ni", "3b", 0, 0, 0.5], ["F", "6c", 0, 0, 0.1203]], "relaxed_in": "r²SCAN+U+rVV10 (U = 2.4 eV on Ni)", "starting_structure": "a calculated one from the Alexandria database"}, "values": {"curie_temperature_K": null, "mean_field_temperature_K": null, "curie_weiss_temperature_K": 64, "model_keeps_the_order": false, "magnon_bandwidth_meV": null, "mean_spins_with_what_they_induce_μB": {"Ni": 1.97}, "chief_couplings": [{"pair": "Ni–Ni", "distance_Å": 2.86, "neighbours": 6, "J_meV": 2.82}, {"pair": "Ni–Ni", "distance_Å": 4.95, "neighbours": 6, "J_meV": 0.06}, {"pair": "Ni–Ni", "distance_Å": 8.0, "neighbours": 6, "J_meV": -0.05}]}, "ground_state": {"method": "r²SCAN+U+rVV10", "program": "dft", "energy_above_hull_meV_per_atom": 529, "magnetic_order": "ferromagnetic", "kind_of_order_is_decided_in_this_method": false}, "notes_on_the_results": {"notes": ["An oxide or a halide without a gap is often a false metal, whose couplings can be far from the real crystal's.", "In this calculation it is a metal. The moment on F (0.13 μB) counts as induced, and not as a spin. Induced moments are by Hirshfeld's partitioning.", "All of one atom's couplings add up to: Ni +16.5 meV. The model fades them out between 12 and 24 Å, and each sum is of the faded ones, though the chief couplings are given whole.", "Cooled in UppASD, the model ends in another collinear order, 0.56 meV per spin below this order. That gain is 6.4% of the cooled state's energy. In that state the Ni–Ni pairs at 8.00 Å that are parallel in this order have a mean cosine of −1.00, and the Ni–Ni pairs at 8.96 Å that are parallel in this order have a mean cosine of −1.00.", "In a classical Monte Carlo (UppASD) the cooled state orders at 43 K, against 68 K in mean field. Since that state isn't the collinear order that was calculated, neither of its temperatures is given as a value.", "The response is on a k-mesh of 2,000 points, with a smearing of 0.1 eV.", "A metal's distant couplings converge slowly. In our test on 142 metals of up to 16 atoms, by the force theorem, a k-mesh 1.5 times as fine, with the couplings faded out by 36 Å, changed the mean-field temperature by a median 1%. It changed those stiffnesses and magnon speeds that we would give as values by a median 3%, and one in ten by over 14%, and it reversed the order's stability against small turns in 9 of the metals.", "The remaining notes are on the crystal's structure and ground state.", "The magnetic order is undecided, since the lowest states are too close to rank with confidence.", "The crystal comes out as a metal with its U, which suits insulators: a U favours moments, and an order of charges or orbitals that would open a gap can be missed."]}, "run_times": {"this_property": ["r²SCAN single point (4 atoms, 338 k-points, spin-polarised, light settings): 8 s on 4 vCPUs (AMD EPYC).", "r²SCAN single point with exchange couplings (4 atoms, 2,000 k-points, spin-polarised): 4.1 min on 4 vCPUs (Intel Xeon).", "UppASD, classical Heisenberg Monte Carlo temperature scan with the model's ground state (1 spin and 508 couplings per cell, supercells of some thousands of spins): 6.0 min on 2 vCPUs (Intel Xeon).", "Together these used 29 vCPU-minutes."]}}